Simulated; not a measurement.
{"formula": "Sr3Ge5", "space_group": "Fdd2", "property": "orbital make-up of the electronic states", "method": {"name": "r²SCAN, with Löwdin's projections of the states", "program": "our DFT code", "known_error": "In our tests on 61 crystals, our DFT code and VASP agreed within 0.05 eV on a centre and 1 point on a share nine times in ten, but another choice of orbitals often changes a share by 10 to 60% of itself, and typically moves a centre by 0.1 eV, or by 0.3 for an early metal's d and 0.7 for a metal's p."}, "notes": ["Our DFT code projects the states on free atoms' orbitals, made orthogonal by Löwdin's method, and our own script averages over energy, so counts and shares are approximate.", "A shell's centre is the mean energy of the middle 80% of its filled states, over all its element's atoms, and its marks are the means around their 10% and 90% points. Its count includes its share of the bonds, so a formally empty shell has one too.", "Energies are from the Fermi level, and states are counted down to −17 eV. A shell may have gaps between its marks, so its centre is a mean and needn't be a level. Weight in a distant band can pull a mark far out, and the centre too.", "Densities of states are of both spins, and are converged to about 5%, except beside narrow peaks and in dips. Those at the Fermi level are averaged over about 0.1 eV, so beside a steep edge they take in its tail.", "The rest of the states lies in shells that aren't named, such as most elements' outer s, or in no orbital, as between the atoms. Most metals' empty p shells aren't projected on, so their neighbours' counts and shares take in part of that weight.", "The empty d shell of Sr is projected on for the shares, and not for the counts.", "The d shell of Sr is wide enough to take in part of the neighbours' states, so its weight at the Fermi level can be too high."], "caution": "The crystal's structure or ground state is in some doubt; see the notes after the results.", "structure": {"cell": {"a": 6.246, "b": 18.846, "c": 14.691}, "sites": [["Sr", "8a", 0, 0, 0], ["Sr", "16b", 0.0182, 0.1696, 0.5019], ["Ge", "8a", 0, 0, 0.5723], ["Ge", "16b", 0.0092, 0.1633, 0.0848], ["Ge", "16b", 0.022, 0.1695, 0.9159]], "relaxed_in": "r²SCAN", "starting_structure": "a calculated one from the Alexandria database"}, "values": {"filled_shells": {"Ge 4s": {"electrons_per_atom": 1.5, "centre_eV": -8.35, "lower_mark_eV": -10.8, "upper_mark_eV": -3.7}, "Ge 4p": {"electrons_per_atom": 3.2, "centre_eV": -2.43, "lower_mark_eV": -6.9, "upper_mark_eV": -0.5}}, "states_at_the_fermi_level_per_eV_per_atom": 0.19, "mean_states_per_eV_per_atom_in_ranges_from_the_fermi_level": {"−1.5 to 0 eV": 0.49, "−0.3 to 0 eV": 0.49, "0 to 0.3 eV": 0.18, "0 to 1.5 eV": 0.36}, "shares_at_the_fermi_level_percent": {"Ge 4p": 62, "Sr 4d": 31, "Ge 4s": 3, "the rest": 3}, "states_at_the_fermi_level_per_eV_per_atom_of_its_element": {"Sr 4d": 0.16, "Ge 4s": 0.009, "Ge 4p": 0.19}}, "ground_state": {"method": "r²SCAN", "program": "our DFT code", "energy_above_hull_meV_per_atom": 31, "magnetic_order": "none"}, "notes_on_the_results": {"notes": ["Within 1.5 eV of the Fermi level the density of states, per eV and atom and averaged over about 0.1 eV, is highest (0.66) at +1.40 eV. Within 1.5 eV of the Fermi level it is lowest (0.15) at +0.10 eV.", "The remaining notes are on the crystal's structure and ground state.", "Another structure of this formula, one built by analogy with a form of Yb₃Ge₅, in space group P-62m, lies 14 meV per atom below the crystal.", "The ground state's bands, in r²SCAN, touch or overlap only slightly, and that functional can close a real gap."]}, "run_times": {"this_property": ["Our DFT code, r²SCAN single point with density of states, 2 runs (16 atoms, 7×7×7 k-mesh, 12×12×12 k-mesh for the density of states): 4.4 to 5.0 min each on 16 vCPUs (Intel Xeon).", "Of these, the runs added for the analysis of the shells (methods run: r²SCAN) used 71 vCPU-minutes.", "Of these, the runs added for the analysis of the Fermi level (methods run: r²SCAN) used 80 vCPU-minutes.", "A calculation may also rest on runs that weren't added for it."]}}